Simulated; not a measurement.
{"formula": "YRu2RhB2", "space_group": "Cmmm", "property": "surface energy and work function", "of": {"face": "(0 1 0)", "terminations": ["YRh, with B at 1.63 Å beneath it as cut", "B, with 2 Ru at 0.72 Å beneath it as cut"]}, "method": {"name": "r²SCAN on a slab", "program": "dft", "known_error": "In our r²SCAN tests, work functions were 0.2 eV too low on average and up to 0.7 (37 faces of 16 crystals), and five elements' mean surface energies within 21% of measurement; compounds' are untested."}, "notes": ["The surface stress is rough: in our test on one face of a metal, it went from 0.8 to 1.9 N/m with the mesh and the thickness.", "The slab's two sides differ, so its energy and stress are their means, and any pair of numbers is in the order of the terminations.", "The slab is bare and stoichiometric. A learned potential (PET-OMat) chose its cut and starting positions, from which r²SCAN relaxed it, with its middle held. A reconstruction may have been missed, and no other thickness was tried."], "caution": "Some of these results are doubtful; see the notes after them.", "structure": {"cell": {"a": 5.544, "b": 9.396, "c": 3.009}, "sites": [["Y", "2a", 0, 0, 0], ["Ru", "4f", 0.25, 0.25, 0.5], ["Rh", "2c", 0.5, 0, 0.5], ["B", "4i", 0, 0.3266, 0]], "relaxed_in": "r²SCAN", "starting_structure": "a calculated one, made by putting other elements into a structure from the Materials Project or the Crystallography Open Database and relaxing it with the learned potential PET-OMat", "slab": {"atoms": 18, "thickness_A": 14.1, "surface_cell": {"a": 3.01, "b": 5.54, "gamma": 90.0}}}, "values": {"mean_surface_energy_J_per_m2": 2.21, "work_function_eV": [3.93, 5.4], "mean_tensile_surface_stress_averaged_over_directions_N_per_m": 0.7, "outer_atoms_move_out_from_slab_middle_A": [{"Y": -0.36, "Rh": 0.05}, {"B": -0.38}]}, "ground_state": {"method": "r²SCAN", "program": "dft", "energy_above_hull_meV_per_atom": 4, "magnetic_order": "none"}, "notes_on_the_results": {"notes": ["The final run, on a finer mesh than the relaxation's, leaves forces of up to 0.12 eV/Å, so the moves are rough.", "The cut breaks 24.0 Y–Ru (3.11 Å), 18.0 Y–B (3.07 to 3.21 Å), 12.0 Rh–B (2.22 Å) and 12.0 Ru–Rh (2.73 Å) bonds per nm², for the two new faces together."]}, "run_times": {"this_property": ["The learned potential PET-OMat, first guess at the structure, which DFT may not use (6 atoms): 13 s on 4 vCPUs (AMD EPYC).", "The learned potential PET-OMat, screening and relaxations of candidate slabs, 3 runs (at most 112 atoms): from 53 s (1 face) to 3.2 min (12 faces) on 16 vCPUs (AMD EPYC), summing to 5.3 min.", "r²SCAN relaxation in a fixed cell, 2 runs (18 atoms, 84 k-points, cell with vacuum, 6 steps): 60 s to 2.1 min each on 4 vCPUs (Intel Xeon 6975P-C).", "r²SCAN relaxation in a fixed cell, 2 runs (cell with vacuum): 47 s (30 atoms, 49 k-points, 6 steps) and 85 s (60 atoms, 28 k-points, 7 steps) on 16 vCPUs (Intel Xeon).", "r²SCAN single point, 5 runs: from 28 s (6 atoms, 2,520 k-points) to 3.9 min (18 atoms, 180 k-points, cell with vacuum) on 4 vCPUs (Intel Xeon), summing to 7.3 min.", "r²SCAN single point, 3 runs: from 31 s (12 atoms, 1,320 k-points) to 2.4 min (60 atoms, 60 k-points, cell with vacuum) on 16 vCPUs (Intel Xeon), summing to 3.6 min.", "Together these used 3.7 vCPU-hours.", "These runs were for 4 cuts of its faces together."]}}